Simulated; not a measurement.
{"formula": "PrNi", "space_group": "Cmcm", "property": "relaxed structure and formation energy", "method": {"name": "r²SCAN", "program": "our DFT code", "known_error": "On compounds of trivalent lanthanides with 4f in the core in our tests, it missed measured volumes by 1.5% and five formation enthalpies by 0.1 eV per atom on average. Its competing phases and elements may have used one too. Put on one zero, their energies agreed within 0.13 meV per atom in nine of ten, but about one magnetic run in fifty ended in another state."}, "notes": ["A learned potential took the relaxation's first steps, and DFT finished it. No distortion of lower symmetry was looked for, except any that an order of spins or orbitals brings, so the crystal may be unstable against one.", "The hull is built from a list of measured and predicted phases of these elements, in the same method. Most of those were relaxed by a learned potential and then loosely by DFT, which in a few left the potential's cell as it was.", "The states at the Fermi level are averaged over about 0.1 eV.", "The formation energy is relative to double hcp Pr and ferromagnetic fcc Ni.", "Pr is calculated as trivalent, with its 4f electrons held in the core, so their moment and levels are left out. Its PAW file is pslibrary's, regenerated with an added f projector that was set by agreement with VASP.", "Holding 4f in the core leaves false steps in formation energy from one lanthanide to the next. The energy above the hull mostly cancels these steps. A frozen 4f shell overstates the lanthanides' contraction. In our r²SCAN tests against measured cells, insulators' volumes were typically 2% too large with Pr or Nd and 1 to 2% too small with Dy to Tm, against 0.5% too large with Y, La or Lu."], "caution": "Some of these results are doubtful; see the notes after them.", "structure": {"cell": {"a": 3.856, "b": 10.713, "c": 4.311}, "sites": [["Pr", "4c", 0, 0.1369, 0.25], ["Ni", "4c", 0, 0.4322, 0.25]], "relaxed_in": "r²SCAN", "before_relaxation": {"source": "a measured one from the Crystallography Open Database", "space_group": "Cmcm", "cell": {"a": 3.831, "b": 10.543, "c": 4.369}, "sites": [["Pr", "4c", 0, 0.1382, 0.25], ["Ni", "4c", 0, 0.4276, 0.25]]}}, "values": {"formation_energy_eV_per_atom": -0.232, "energy_above_hull_meV_per_atom": 0, "band_gap_eV": 0.0, "states_at_fermi_level_per_eV_per_atom": 0.77, "unenhanced_sommerfeld_coefficient_mJ_per_K2_per_mol_of_atoms": 1.82, "density_g_per_cm3": 7.44, "volume_Å3_per_atom": 22.26, "magnetic_order_without_4f_moments": "none", "dimensions_of_bonding": 3, "is_polar": false, "nearest_neighbours_Å": {"Ni–Ni": 2.6, "Pr–Ni": 2.92}, "neighbours": {"Pr": "7 Ni (2 at 2.92, 4 at 2.99 and 1 at 3.16 Å) and 8 Pr (2 at 3.64, 4 at 3.77 and 2 at 3.86 Å)", "Ni": "2 Ni at 2.60 Å (112° apart) and 7 Pr (2 at 2.92, 4 at 2.99 and 1 at 3.16 Å)"}, "lowest_mixture_of_other_formulas": [{"formula": "Pr5Ni6", "space_group": "Cmmm", "share_of_atoms": 0.688, "formation_energy_eV_per_atom": -0.233, "structure_is_from": "Alexandria"}, {"formula": "Pr3Ni2", "space_group": "C2/m", "share_of_atoms": 0.312, "formation_energy_eV_per_atom": -0.192, "structure_is_by_analogy": true}], "energy_above_that_mixture_meV_per_atom": -12}, "measured": ["Measured at an unlisted temperature: a = 3.831 Å, b = 10.543 Å and c = 4.369 Å (Physical Review B 68, 134452, 2003; COD 1534001). The relaxed volume is 0.9% larger. In the measured cell, the relaxed fractional coordinates put every atom within 0.05 Å of its measured place.", "The measured enthalpy of formation is −0.291 eV per atom, by direct synthesis calorimetry, taken here to be of the form with space group Cmcm (Guo and Kleppa, Journal of Alloys and Compounds, 1998).", "The measured magnetic order of its Pr atoms is ferromagnetic, by magnetisation and AC susceptibility, on a single crystal, at low temperature (Maťaš et al., Acta Physica Polonica A, 2008). The calculation holds the 4f electrons of Pr in the core, and so leaves out their moments.", "The measured Curie temperature of its Pr atoms is 20.5 K, by AC susceptibility, on a single crystal (Maťaš et al., Acta Physica Polonica A, 2008). The calculation holds the 4f electrons of Pr in the core, and so leaves out their moments.", "The measured direction of the moments of its Pr atoms is along the 4.37 Å axis, by magnetisation measurements, on a single crystal (Maťaš et al., Acta Physica Polonica A, 2008). The calculation holds the 4f electrons of Pr in the core, and so leaves out their moments.", "A measured enthalpy of formation is usually for about 298 K, and from the elements in their standard states. It includes zero-point motion and the heat that the compound and its elements take up from 0 K, which a calculated formation energy leaves out.", "A real order can be non-collinear, or repeat over a longer distance than any of the few arrangements that are calculated.", "Measured: formation enthalpy -56.19 kJ/mol (powder, high-temperature direct synthesis calorimetry).", "Measured: formation enthalpy -56.2 kJ/mol (298 K, high temperature calorimetry).", "Measured: formation enthalpy -56.2 kJ/mol, or -0.291 eV/atom (298 K, high temperature calorimetry).", "Measured: volume 22.06 Å³/atom (diffraction)."], "notes_on_the_results": {"notes": ["Another structure of this formula, one built by analogy with a form of TbNi, in space group Pnma, lies 2 meV per atom above the crystal, which counts as a tie, and has nearly the same volume.", "The relaxed crystal is itself among the listed phases, one from the Materials Project, and the Materials Project or the COD lists a sample in its space group.", "No lower state came from starting with parallel or opposed spins."]}, "run_times": {"relaxation_and_ground_state": ["Our DFT code, r²SCAN single point, 11 runs: from 6 s (4 atoms, 420 k-points, light settings) to 25 s (8 atoms, 192 k-points, spin-polarised, light settings) on 4 vCPUs (AMD EPYC), summing to 2.5 min.", "Our DFT code, r²SCAN relaxation (4 atoms, 480 k-points, 7 steps): 16 s on 4 vCPUs (AMD EPYC).", "Our DFT code, r²SCAN relaxation (4 atoms, 2,352 k-points, 7 steps): 21 s on 16 vCPUs (AMD EPYC).", "Our DFT code, r²SCAN single point with band energies (4 atoms, 480 k-points, bands at 418 k-points): 16 s on 4 vCPUs (AMD EPYC).", "Together these used 18 vCPU-minutes."]}}